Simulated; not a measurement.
{"formula": "In4As3Se", "space_group": "I-42m", "property": "dilute substitutional solute", "of": {"solute": "Si"}, "method": {"name": "r²SCAN+rVV10 supercell, relaxed in a fixed cell and corrected for its strain", "program": "dft", "known_error": "In pure non-magnetic metals, plain r²SCAN missed 22 measured heats of solution by 0.13 eV on average and up to 0.5, 32 changes of volume by 0.6 Å³ and up to 3.8, with transition metals' the worst, and 18 bindings with a vacancy by 0.07 eV and up to 0.2, and all three heats at saturation were 0.3 to 0.7 eV too high; no compound was checked."}, "notes": ["One atom of Si took the place of one of Se or As or In in a supercell of 48 atoms that repeats every 11.6 Å, and the atoms were relaxed in the fixed cell. Each of four unlike sites was calculated.", "An element's sites are numbered in the order in which the structure lists them."], "structure": {"cell": {"a": 6.181, "c": 12.36}, "sites": [["In", "8i", 0.2431, 0.2431, 0.1281], ["As", "2a", 0, 0, 0], ["As", "4d", 0, 0.5, 0.25], ["Se", "2b", 0, 0, 0.5]], "relaxed_in": "r²SCAN+rVV10", "starting_structure": "a calculated one from the Materials Project"}, "values": {"replaces": "Se", "heat_of_solution_from_its_element_eV": -1.17, "chemical_potential_of_the_replaced_atom_for_that_heat_from_its_element_eV": -1.31, "heat_of_solution_at_saturation_eV": -1.17, "change_of_volume_Å3_per_solute_atom": -21.1}, "ground_state": {"method": "r²SCAN+rVV10", "program": "dft", "energy_above_hull_meV_per_atom": 104, "magnetic_order": "none"}, "notes_on_the_results": {"notes": ["Its heat of solution on Se is −1.17 eV, counted from Si (space group Fd-3m), so dissolving it gives off heat. By these energies the host lies above a mixture of other phases, and so can't grow in equilibrium. The conditions that those would set stand in for its growth, and of them the one that favours the solute most is taken, with a chemical potential, counted from the element at 0 K, of −1.31 eV for Se, in equilibrium with elemental In and solid InSe from the Materials Project. The heat would be −0.49 eV on As2, −0.47 eV on As1 and 0.90 eV on In, in the growth that favours each. So those differences needn't be site preferences. The Si prefers the site of Se to that of As2 by 0.69 eV where the host is grown poorest in Se or As or In. None of the compounds of Si that were calculated would form first in that growth, so the heat at saturation is the same. With little or no cost even then, it may dissolve far beyond the dilute limit, or form a compound that isn't listed. The host lies 104 meV per atom above its competing phases of other formulas, and is taken as level with them for the chemical potentials, which is a convention: setting them by the host and some of those phases could move a heat by many times that much.", "With the Si on Se, relaxing moves the nearest atoms: 4 In by 0.18 Å inwards. The Si stays on the site, and as nearest neighbours has 4 In at 2.57 Å. By the cell's stress and the host's bulk modulus, each atom of Si would shrink the crystal by 21.1 Å³, or 71% of a mean atom's volume. For the fixed cell's strain, 0.03 eV has been taken off its energy there. For a large misfit, larger cells changed the heats by up to 0.2 eV in our three tests, and may change them by more. This state has no moments, and no run started with one on the solute.", "On As2 the Si would change the volume by −10.3 Å³, and has 4 In at 2.57 Å. On As1 it would change the volume by −9.7 Å³, and has 4 In at 2.57 Å. On In it would change the volume by −15.1 Å³, and has 3 As at 2.43 to 2.47 Å and 1 Se at 3.14 Å.", "No site between the atoms was calculated. Each cell was relaxed again after the Si had been pushed 0.3 Å off its place, so that no symmetry could hold it. That gained no more than 0.02 eV. A lower form may still have been missed. Zero-point motion and the entropy of vibrations are left out."]}, "run_times": {"this_property": ["Choice of a supercell: 2 s on 16 vCPUs (AMD EPYC).", "r²SCAN+rVV10 single point (8 atoms, 720 k-points): 4 s on one H100 GPU.", "r²SCAN+rVV10 single point, 6 runs: from 61 s (8 atoms, 720 k-points) to 7.0 min (48 atoms, 120 k-points) on 16 vCPUs (Intel Xeon), summing to 28 min.", "r²SCAN+rVV10 relaxation in a fixed cell, 12 runs (48 atoms, 12 k-points): from 36 s to 3.1 min (both of those: 5 steps) on 16 vCPUs, summing to 18 min.", "Together these used 12 vCPU-hours and 4 s of an H100.", "Its runs, timed or not, include those on the perfect crystal, but not any shared ones behind its elements' energies and its competing phases."]}}